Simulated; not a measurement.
{"formula": "PrSmNBr3", "space_group": "C2/m", "property": "electric field gradients and quadrupole couplings", "method": {"name": "r²SCAN+rVV10", "program": "our DFT code", "known_error": "In our tests on 74 crystals, 83 quadrupole couplings of various elements lay typically 10% from the measured ones, and within 25% four times in five, though small ones can be far off."}, "notes": ["The gradients are for atoms at rest. Vzz is the tensor's principal value of largest size. A coupling is the size of eQVzz/h, for the isotope's tabulated quadrupole moment Q (Stone, IAEA, INDC(NDS)-0833, 2021). A site's number counts its element's sites in the structure's order.", "Any hyperfine field from the 4f moments of Pr and Sm is left out.", "The remaining notes are on the crystal's structure and ground state.", "Pr and Sm are calculated as trivalent, with their 4f electrons held in the core, so those moments and levels are left out. Their PAW files are pslibrary's, regenerated with an added f projector that was set by agreement with VASP.", "Sm's empty 4f level may really lie below the conduction band, and narrow the gap.", "The gap of a halide in r²SCAN+rVV10 is typically 25 to 35% too narrow, by our tests."], "caution": "Some of these results are doubtful; see the notes after them.", "structure": {"cell": {"a": 16.753, "b": 4.029, "c": 11.154, "beta": 119.45}, "sites": [["Pr", "4i", 0.135, 0, 0.2884], ["Sm", "4i", 0.4156, 0, 0.0462], ["N", "4i", 0.4279, 0, 0.8493], ["Br", "4i", 0.0543, 0, 0.7422], ["Br", "4i", 0.2275, 0, 0.1146], ["Br", "4i", 0.342, 0, 0.4837]], "relaxed_in": "r²SCAN+rVV10", "starting_structure": "a calculated one from the Open Quantum Materials Database"}, "values": {"sites": {"Pr": {"Vzz_1e21_V_per_m2": null}, "Sm": {"Vzz_1e21_V_per_m2": null}, "N": {"Vzz_1e21_V_per_m2": 1.92, "asymmetry": 0.16, "isotope": "14N", "quadrupole_coupling_size_MHz": 0.948, "highest_NQR_line_MHz": 0.749}, "Br1": {"Vzz_1e21_V_per_m2": 7.78, "asymmetry": 0.08, "Vzz_axis": "at 47° to its shortest bond (to Sm)", "isotope": "79Br", "quadrupole_coupling_size_MHz": 58.0, "highest_NQR_line_MHz": 29.1}, "Br2": {"Vzz_1e21_V_per_m2": 9.07, "asymmetry": 0.02, "Vzz_axis": "at 51° to its shortest bond (to Sm)", "isotope": "79Br", "quadrupole_coupling_size_MHz": 67.7, "highest_NQR_line_MHz": 33.9}, "Br3": {"Vzz_1e21_V_per_m2": -3.86, "asymmetry": 0.74, "Vzz_axis": "at 61° to its shortest bond (to Pr)", "isotope": "79Br", "quadrupole_coupling_size_MHz": 28.8, "highest_NQR_line_MHz": 15.7}}}, "ground_state": {"method": "r²SCAN+rVV10", "program": "our DFT code", "energy_above_hull_meV_per_atom": 10, "magnetic_order_without_4f_moments": "none"}, "notes_on_the_results": {"notes": ["In 10²¹ V/m², Vzz comes out as −10.7 (asymmetry 0.95) at Pr and +18.3 (asymmetry 0.52) at Sm. That isn't given as a value, since the 4f electrons are frozen as a round shell, which leaves out their own gradient.", "By Löwdin's projections, Br1's p orbital along the axis of Vzz holds 1.75 electrons, and the two across it 1.80 each on average; Br2's p orbital along the axis of Vzz holds 1.75 electrons, and the two across it 1.81 each on average; Br3's p orbital along the axis of Vzz holds 1.85 electrons, and the two across it 1.80 each on average. These counts move charge from anions to cations, so they compare only between sites with like neighbours, and to about 0.03 electron. In our tests an imbalance of under 0.2 electron followed the gradient poorly.", "Where the asymmetry is near 1, Vzz's sign and axis say little.", "The remaining notes are on the crystal's structure and ground state.", "The crystal's strongest bonds, judged by their lengths, formed layers before its relaxation, and now form a three-dimensional network."]}, "run_times": {"this_property": ["Our DFT code, r²SCAN+rVV10 single point with electric field gradients (12 atoms, 135 k-points): 47 s on 16 vCPUs (Intel Xeon).", "Our DFT code, r²SCAN+rVV10 single point (12 atoms, 135 k-points): 17 s on 16 vCPUs (Intel Xeon).", "Together these used 17 vCPU-minutes."]}}